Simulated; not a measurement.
{"material": "amorphous Ta₇₁Bi₂₉ oxide", "nominal_atomic_percent": {"Bi": 9.03, "O": 68.85, "Ta": 22.12}, "how_its_cells_were_made": "The learned potential PET-MAD-S 1.6 cooled 6 melts of about 100 atoms (starting temperature 4300 to 4500 K) at 94 to 99 K/ps, with its pressure corrected to DFT's, to 45% of their starting temperature, and then to 300 K in a few ps. VASP, in r²SCAN+rVV10 without spin, then relaxed each glass's atoms and volume at 0 K. Springs kept the hot anions from pairing. So fast a quench leaves more disorder than a real glass has, and the composition may really crystallise or unmix.", "cell": "Number 1 of 6. One cell's values scatter about the glass's.", "atoms_in_the_cell": {"Bi": 9, "O": 71, "Ta": 23}, "structure": {"method": "A learned potential's quench, last relaxed in r²SCAN+rVV10 by our DFT code.", "cubic_cell_side_angstrom": 11.173, "positions_angstrom": {"Bi": [[0.5, 2.42, 1.59], [7.77, 6.4, 7.01], [5.1, 5.5, 4.08], [4.9, 10.25, 10.91], [2.41, 3.16, 5.13], [10.21, 6.27, 10.12], [4.05, 3.46, 0.39], [10.3, 4.87, 3.93], [6.94, 10.96, 6.35]], "O": [[3.93, 5.43, 8.9], [9.68, 0.3, 7.86], [9.43, 6.75, 2.69], [9.79, 5.64, 7.0], [10.39, 7.17, 4.93], [7.06, 2.23, 4.14], [4.48, 7.49, 3.63], [8.01, 0.34, 2.26], [3.08, 10.07, 0.99], [0.13, 2.23, 8.29], [2.58, 1.74, 1.41], [4.12, 4.48, 2.32], [0.41, 1.07, 10.39], [1.55, 8.39, 4.07], [5.02, 9.82, 8.27], [5.21, 3.64, 5.72], [3.88, 8.41, 10.44], [6.9, 4.48, 7.53], [9.18, 3.24, 5.98], [7.17, 4.06, 10.34], [2.95, 10.02, 6.38], [3.61, 10.04, 3.94], [6.98, 8.22, 3.05], [4.52, 1.41, 3.51], [9.49, 10.79, 10.41], [8.25, 6.21, 9.27], [5.37, 10.33, 2.22], [0.66, 0.35, 5.79], [2.74, 6.93, 1.48], [0.55, 3.76, 5.93], [9.38, 2.52, 11.12], [6.92, 2.82, 1.73], [1.15, 3.72, 3.28], [5.05, 1.16, 1.05], [6.73, 7.96, 0.3], [5.98, 7.27, 8.82], [8.97, 0.12, 5.09], [10.82, 9.88, 4.14], [5.13, 5.53, 11.14], [5.13, 6.23, 6.55], [9.46, 8.07, 0.07], [2.89, 4.32, 7.02], [10.3, 1.8, 3.33], [7.21, 1.96, 7.02], [1.94, 4.34, 0.89], [3.08, 7.63, 7.85], [9.3, 8.9, 6.64], [7.63, 1.21, 9.61], [10.63, 7.62, 8.65], [3.29, 0.31, 9.51], [1.7, 6.79, 10.06], [7.59, 5.13, 5.04], [1.25, 6.49, 6.77], [0.63, 6.2, 2.99], [0.9, 9.4, 10.45], [7.87, 5.8, 0.86], [2.97, 5.17, 4.39], [10.87, 11.13, 1.6], [1.78, 0.32, 3.43], [0.47, 4.84, 8.65], [0.64, 8.45, 1.52], [9.42, 9.21, 2.22], [9.08, 3.11, 8.62], [5.58, 8.8, 5.83], [2.49, 3.18, 9.81], [0.62, 9.2, 6.46], [5.18, 2.95, 8.66], [6.42, 10.83, 4.32], [2.51, 1.48, 7.4], [5.03, 0.78, 6.47], [9.66, 4.12, 1.99]], "Ta": [[2.26, 8.18, 0.13], [4.75, 4.44, 7.47], [3.77, 0.03, 7.52], [10.87, 7.56, 6.77], [8.17, 7.73, 1.69], [4.82, 8.0, 7.52], [7.11, 2.78, 8.84], [8.23, 3.74, 0.86], [10.97, 8.05, 3.24], [2.3, 5.33, 2.44], [10.56, 9.7, 0.33], [6.59, 6.34, 10.49], [1.83, 1.65, 9.22], [2.12, 5.87, 8.36], [9.65, 0.13, 3.16], [3.41, 0.28, 2.37], [10.49, 3.8, 7.31], [10.26, 10.58, 6.32], [6.25, 1.07, 2.69], [5.35, 9.11, 3.86], [7.28, 3.33, 5.59], [1.75, 10.11, 4.82], [9.79, 1.33, 9.54]]}}, "density": {"method": "The volume that VASP's r²SCAN+rVV10 gave after the learned potential's quench.", "known_error": "It was 4% from the measured density (root mean square) in 45 oxide glasses and dense films.", "g_per_cm3": 8.55}, "thermal_conductivity": {"method": "Calculated by the harmonic theory of Allen and Feldman, in r²SCAN+rVV10 without spin, by our plane-wave PAW DFT code. That relaxed the cell's atoms again at its volume, to 0.003 eV/Å, and found its force constants by perturbation theory, at 500 eV and Γ. They were interpolated to 4×4×4 wavevectors, with the long-ranged forces of the Born charges. A mode's diffusivity sums its couplings to the others by the heat flux, and we gave that sum's delta function a Gaussian's standard deviation of 1 meV, which is four spacings of the lower half of the modes. The modes have Bose–Einstein statistics, and the structure is frozen at every temperature. Anharmonicity, the long free paths of sound waves, any electrons' heat and a film's interfaces are left out.", "known_error": "It usually reads low, and it failed its check on films. For about 55 bulk oxide glasses at room temperature, it gave a median 0.8 of the measured value, and 0.65 to 1.1 for eight in ten. About a quarter of those were measured as diffusivities, which we multiplied by our own heat capacities. For 19 oxide and nitride films the median was 0.8 too, but that range was 0.5 to 1.6, and it predicted the changes between one laboratory's films no better than assuming none. In–Zn and In–Ga–Zn oxides read 0.45 to 0.75, and no oxide of Hf or Zr could be checked. Other temperatures are nearly unchecked, and the cold values can be much lower still, as Si₃N₄'s was at 100 K.", "at_300_k_w_per_m_k": 0.664, "along_x_y_and_z_at_300_k_w_per_m_k": [0.683, 0.61, 0.7], "by_temperature_w_per_m_k": {"100 K": 0.325, "150 K": 0.448, "200 K": 0.543, "250 K": 0.613, "300 K": 0.664, "400 K": 0.73, "500 K": 0.768, "600 K": 0.79}}, "dielectric_response": {"method": "Perturbation theory in r²SCAN+rVV10 by our DFT code, on a shifted 2×2×2 mesh, with the ions' part from the harmonic modes at Γ. One soft mode can dominate that part in a cell.", "known_error": "These weren't themselves checked against measurements. In 356 oxide cells both constants were a median 2% above those of a method in VASP, whose static constant erred by about 25% against measured oxides. That one was 1.6 to 1.8 times too high for five of nine films with much La or Zr, and only 0.4 to 0.6 of the four highest measured constants, those of Nb₂O₅, SrTa₂O₆, LaLuO₃ and a bismuth borate.", "electronic_dielectric_constant": 4.86, "static_dielectric_constant": 25.5, "mean_born_charges_e": {"Bi": 4.56, "O": -2.57, "Ta": 6.16}}, "run_times": ["r²SCAN+rVV10 relaxation, perturbation theory with a field and Allen–Feldman sums in our DFT code (103 atoms): 732 s on 16 vCPUs (AMD EPYC)."]}